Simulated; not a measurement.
{"formula": "Ta3Te4S2", "space_group": "P3m1", "property": "Bader charges", "method": {"name": "r²SCAN+rVV10, with Bader's analysis of the density", "program": "our DFT code", "known_error": "In our tests on over 100 crystals, our DFT code's and VASP's mean charges of an element differed by 0.01 e in the median, and by about 0.3 e at most, in perchlorates, where our DFT code's match a calculation with all the electrons."}, "notes": ["Sites are numbered by element in the order of the structure's list, and are given only where an element's atoms differ by 0.05 e or more.", "A Bader charge is not an oxidation state: in a salt it's usually smaller, and in an alloy it also counts how the atoms share the space.", "Our own script averages the atoms' charges, and gives any maximum of the density on a bond between two like atoms of a non-metal or metalloid to those atoms.", "Electrons between the atoms, as in an electride, count as an atom's unless the density has a maximum there.", "The values leave out spin–orbit coupling.", "The remaining notes are on the crystal's structure and ground state.", "The magnetic orders were compared without spin–orbit coupling, which is strong on Ta, and can change which is lowest.", "r²SCAN+rVV10 can give a metal moments that are too large, or that the real one lacks, and can choose the wrong order."], "caution": "The crystal's structure or ground state is in some doubt; see the notes after the results.", "values": {"mean_charges_e": {"Ta": 1.46, "Te": -0.6, "S": -1.0}, "charges_of_unlike_sites_e": {"Ta1": 1.24, "Ta2": 1.9, "Ta3": 1.24, "Te1": -0.57, "Te2": -0.62, "Te3": -0.58, "Te4": -0.62}, "mean_basin_volumes_Å3": {"Ta": 15.0, "Te": 32.1, "S": 27.2}}, "structure": {"cell": {"a": 3.544, "c": 20.932}, "sites": [["Ta", "1a", 0, 0, 0], ["Ta", "1a", 0, 0, 0.3425], ["Ta", "1b", "1/3", "2/3", 0.6575], ["Te", "1a", 0, 0, 0.568], ["Te", "1a", 0, 0, 0.747], ["Te", "1b", "1/3", "2/3", 0.0896], ["Te", "1b", "1/3", "2/3", 0.9106], ["S", "1b", "1/3", "2/3", 0.2713], ["S", "1b", "1/3", "2/3", 0.414]], "relaxed_in": "r²SCAN+rVV10", "starting_structure": "a calculated one from the Alexandria database"}, "ground_state": {"method": "r²SCAN+rVV10", "program": "our DFT code", "energy_above_hull_meV_per_atom": 113, "magnetic_order": "ferromagnetic", "kind_of_order_is_decided_in_this_method": false}, "notes_on_the_results": {"notes": ["The remaining notes are on the crystal's structure and ground state.", "The magnetic order is undecided, since the lowest states are too close to rank with confidence.", "Spin–orbit coupling takes the ground state's density of states at the Fermi level from 0.55 to 0.77 per eV per atom. So large a change may come from a sharp peak, and is then unreliable.", "Spin–orbit coupling takes the ground state's largest spin moment from 0.36 to 0.23 μB."]}, "run_times": {"this_property": ["Our DFT code, r²SCAN+rVV10 single point with Bader charges (9 atoms, 450 k-points, spin-polarised): 93 s on 16 vCPUs (Intel Xeon)."]}}